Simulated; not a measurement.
{"formula": "KLa5C2Cl10", "space_group": "P2_1/c", "property": "spin–orbit splittings at the band edges", "method": {"name": "r²SCAN with spin–orbit coupling", "program": "dft", "known_error": "In our tests on 11 semiconductors with no atom heavier than tellurium, r²SCAN's split-off energies were typically 5% under the measured ones (in Carrier and Wei, arXiv:cond-mat/0403409), while its gaps are usually too narrow, and its spin splittings have had only one test against measurement (Sakano et al., arXiv:1205.3005)."}, "notes": ["The bands, and so the gap, were made self-consistent with spin–orbit coupling, with no atom moved.", "The crystal has an inversion, which with time reversal keeps every level twofold, so no band's spins are split.", "Coordinates of k are in the reciprocal axes of the conventional cell.", "The remaining notes are on the crystal's structure and ground state.", "The gap of a halide in r²SCAN+rVV10 is typically 25 to 35% too narrow, by our tests."], "structure": {"cell": {"a": 8.531, "b": 15.013, "c": 17.041, "beta": 119.6}, "sites": [["K", "4e", 0.016, 0.0511, 0.2638], ["La", "4e", 0.0351, 0.2329, 0.9579], ["La", "4e", 0.3247, 0.0577, 0.5769], ["La", "4e", 0.3357, 0.0316, 0.0846], ["La", "4e", 0.3816, 0.2432, 0.2314], ["La", "4e", 0.4138, 0.7399, 0.4409], ["C", "4e", 0.3357, 0.1887, 0.0816], ["C", "4e", 0.3318, 0.2132, 0.5819], ["Cl", "4e", 0.0097, 0.547, 0.5902], ["Cl", "4e", 0.0115, 0.7251, 0.3766], ["Cl", "4e", 0.0435, 0.5818, 0.0685], ["Cl", "4e", 0.238, 0.738, 0.2434], ["Cl", "4e", 0.259, 0.2218, 0.3724], ["Cl", "4e", 0.2929, 0.0726, 0.737], ["Cl", "4e", 0.3355, 0.5521, 0.4174], ["Cl", "4e", 0.3309, 0.5696, 0.9325], ["Cl", "4e", 0.3441, 0.6827, 0.5891], ["Cl", "4e", 0.3914, 0.0537, 0.2682]], "relaxed_in": "r²SCAN+rVV10", "starting_structure": "a measured one from the Crystallography Open Database"}, "values": {"r²SCAN_gap_without_the_coupling_eV": 2.23, "r²SCAN_gap_with_the_coupling_eV": 2.22, "valence_top_at": "near k = (0, 0.17, 0)", "conduction_bottom_at": "zone-boundary point k = (0.5, 0, 0)", "valence_spin_splitting_meV": 0, "valence_spin_splitting_coefficient_α_eV_Å": 0, "conduction_spin_splitting_meV": 0, "conduction_spin_splitting_coefficient_α_eV_Å": 0}, "ground_state": {"method": "r²SCAN+rVV10", "program": "dft", "energy_above_hull_meV_per_atom": 0, "magnetic_order": "none"}, "notes_on_the_results": {"notes": ["Without the coupling, neither edge is a threefold level that lies clear of the other bands, so no split-off energy is given."]}, "run_times": {"this_property": ["r²SCAN single point, 2 runs (72 atoms): 25 s (6 k-points) and 51 s (24 k-points) on 16 vCPUs (Intel Xeon).", "r²SCAN single point with band energies, 2 runs (72 atoms, 6 k-points): 2.0 min (bands at 72 k-points) and 3.5 min (bands at 41 k-points) on 16 vCPUs.", "r²SCAN+SOC single point with band energies (72 atoms, 6 k-points, with a search for the band edges over many further k-points): 3.2 min on 16 vCPUs (Intel Xeon).", "Together these used 2.7 vCPU-hours."]}}